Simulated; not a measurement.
{"formula": "C13H8AgF3N2O3S2", "space_group": "P-1", "property": "Bader charges", "method": {"name": "r²SCAN+rVV10, with Bader's analysis of the density", "program": "our DFT code", "known_error": "In our tests on over 100 crystals, our DFT code's and VASP's mean charges of an element differed by 0.01 e in the median, and by about 0.3 e at most, in perchlorates, where our DFT code's match a calculation with all the electrons."}, "notes": ["Sites are numbered by element in the order of the structure's list, and are given only where an element's atoms differ by 0.05 e or more.", "A Bader charge is not an oxidation state: in a salt it's usually smaller, and in an alloy it also counts how the atoms share the space.", "Our own script averages the atoms' charges, and gives any maximum of the density on a bond between two like atoms of a non-metal or metalloid to those atoms.", "The remaining notes are on the crystal's structure and ground state.", "r²SCAN+rVV10 puts Cu's and Ag's filled d levels too high, so such a compound's gap is typically 0.6 to 1.1 eV too narrow, and can close."], "structure": {"cell": {"a": 7.96, "b": 9.724, "c": 10.218, "alpha": 110.65, "beta": 100.42, "gamma": 97.08}, "sites": [["Ag", "2i", 0.2142, 0.3489, 0.3733], ["C", "2i", 0.0125, 0.9818, 0.1951], ["C", "2i", 0.0036, 0.7646, 0.3216], ["C", "2i", 0.1, 0.1565, 0.8742], ["C", "2i", 0.1054, 0.2633, 0.811], ["C", "2i", 0.1227, 0.0123, 0.3291], ["C", "2i", 0.1188, 0.9028, 0.3901], ["C", "2i", 0.2488, 0.5283, 0.1767], ["C", "2i", 0.3257, 0.6336, 0.1313], ["C", "2i", 0.3305, 0.1374, 0.5305], ["C", "2i", 0.3881, 0.7998, 0.833], ["C", "2i", 0.4377, 0.6383, 0.4013], ["C", "2i", 0.4667, 0.7437, 0.2255], ["C", "2i", 0.474, 0.2534, 0.6361], ["O", "2i", 0.1065, 0.6209, 0.8111], ["O", "2i", 0.113, 0.7081, 0.6149], ["O", "2i", 0.2898, 0.5266, 0.6436], ["N", "2i", 0.2407, 0.1446, 0.4125], ["N", "2i", 0.3042, 0.5306, 0.3096], ["H", "2i", 0.0147, 0.0667, 0.149], ["H", "2i", -0.0004, 0.682, 0.37], ["H", "2i", 0.1371, 0.4414, 0.1077], ["H", "2i", 0.187, 0.1818, 0.9781], ["H", "2i", 0.1964, 0.3701, 0.8654], ["H", "2i", 0.2735, 0.6295, 0.0243], ["H", "2i", 0.4743, 0.639, 0.5091], ["H", "2i", 0.4694, 0.1739, 0.8081], ["S", "2i", 0.2033, 0.6463, 0.7115], ["S", "2i", 0.2726, 0.9706, 0.5525], ["F", "2i", 0.3308, 0.9179, 0.9122], ["F", "2i", 0.4863, 0.7522, 0.9232], ["F", "2i", 0.4915, 0.8459, 0.7605]], "relaxed_in": "r²SCAN+rVV10", "starting_structure": "a measured one from the Crystallography Open Database"}, "values": {"mean_charges_e": {"Ag": 0.66, "C": 0.27, "O": -1.39, "N": -1.29, "H": 0.09, "S": 1.91, "F": -0.68}, "charges_of_unlike_sites_e": {"C1": 0.0, "C2": 0.02, "C3": -0.03, "C4": -0.03, "C5": 0.46, "C6": -0.23, "C7": 0.53, "C8": -0.01, "C9": 0.47, "C10": 1.8, "C11": 0.59, "C12": -0.03, "C13": 0.03, "H1": 0.07, "H2": 0.12, "H3": 0.11, "H4": 0.06, "H5": 0.06, "H6": 0.12, "H7": 0.1, "H8": 0.09, "S1": 3.5, "S2": 0.33}, "mean_basin_volumes_Å3": {"Ag": 22.0, "C": 9.8, "O": 17.1, "N": 13.1, "H": 6.1, "S": 13.5, "F": 15.1}}, "ground_state": {"method": "r²SCAN+rVV10", "program": "our DFT code", "energy_above_hull_meV_per_atom": 294, "magnetic_order": "none"}, "notes_on_the_results": {"notes": ["The basins leave out 2% of the cell, where the density is under 0.001 electrons per bohr³.", "The remaining notes are on the crystal's structure and ground state.", "Its volume ends 6% smaller than in the measured structure from which it began. The calculation leaves out thermal and zero-point expansion."]}, "run_times": {"this_property": ["Our DFT code, r²SCAN+rVV10 single point with Bader charges (64 atoms, 80 k-points): 66 s on 16 vCPUs (AMD EPYC)."]}}